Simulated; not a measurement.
{"material": "amorphous Al₀.₉Si₀.₁O₁.₅₅ on Si", "family": "amorphous insulators on silicon, germanium and other cubic channels", "design": {"channel": "Si", "host": "Al", "guest": "Si", "share": 0.1, "nitrogen": 0}, "what": "one cell of amorphous Al₀.₉Si₀.₁O₁.₅₅", "formula": "Al44O76Si5", "method": "Quenched from the melt with the learned potential PET-MAD, which also gave the vibrations, and relaxed with its cell in r²SCAN (our DFT code). The gap with vibrations is from one snapshot, so its difference from the gap at rest is noisy. A gap is at Γ. It passes over one filled level for every 20 anions, and up to as many empty ones that are spread over fewer than ten atoms. Our DFT code is version 0.2.0, and VASP is version 6.6.1, in our patched build r10. PET-MAD gives forces in two ways, as the gradient of its energy and by a quicker direct prediction, which needn't agree with it. This cell was quenched with the gradient, and the glasses in the method's own check against measurements with the direct forces. The optical permittivity is from r²SCAN in VASP.", "check_against_measurements": {"summary": "This method failed its check, against internal photoemission from one group on 12 channels and photoemission from seven groups on silicon. Between channels, a change in the insulator's conduction edge over the channel's valence edge was 0.68 eV off (root mean square), where 0.5 was allowed and predicting no change gives 0.70. A change of insulator was 0.69 eV off for electrons, against 0.64, and 0.87 for holes, against 0.92. Without silica, both were about twice as far off as predicting no change. Against internal photoemission, the conduction edges of insulators other than silica lay 0.5 eV too low on silicon, on average, and 0.5 eV too high on germanium. Barriers for holes were 0.7 eV too high on average, and Al₂O₃'s and HfO₂'s on silicon 0.9 to 2.3 eV too high. Nine of the alloy channels weren't compared, SiGe among them. The channel's gap, which the barrier for electrons subtracts, is unchecked, as are the density, the permittivity and the bonds.", "properties": {}}, "caveats": ["By our own rule, a cell is partly crystallised if its cations' strongest Bragg peak is over half a perfect crystal's. Glassy ones have 0.15 to 0.4 of it, and some lie between.", "The hybrid's gaps of these glasses can miss those of real films by about 2 eV either way. Silica's is 9.9 eV against a measured 8.9 (Afanas'ev and Stesmans, 2000)."], "quench_ps": 14.1, "partly_crystallised": false, "density_g_cm3": 2.892, "optical_permittivity_zz": 2.617, "gap_ev": {"r2scan": 4.206, "hse06": 5.274, "dielectric_dependent_pbe0": 7.341, "dielectric_dependent_pbe0_with_vibrations": 7.022}, "cations": {"Al": {"anions_around": 4.523, "median_bond_angstrom": 1.807}, "Si": {"anions_around": 4.0, "median_bond_angstrom": 1.626}}, "largest_force_left_ev_angstrom": 0.039, "structure_from_learned_potential": {"lattice_angstrom": [[11.378, 0.0, 0.0], [0.0, 11.378, 0.0], [0.0, 0.0, 11.378]], "sites_fractional": [["O", 0.4646, 0.0096, 0.076], ["O", 0.8293, 0.1363, 0.5855], ["O", 0.9251, 0.5872, 0.3831], ["O", 0.6083, 0.6155, 0.7903], ["Al", 0.2491, 0.2693, 0.5432], ["Si", 0.011, 0.3567, 0.5096], ["Al", 0.0201, 0.9305, 0.3359], ["Al", 0.0523, 0.5093, 0.0452], ["O", 0.3249, 0.8471, 0.0922], ["O", 0.5299, 0.752, 0.088], ["Al", 0.1864, 0.3773, 0.8546], ["Al", 0.3995, 0.3949, 0.6828], ["Si", 0.5481, 0.9035, 0.5505], ["O", 0.8054, 0.6863, 0.6044], ["O", 0.9915, 0.0287, 0.4478], ["O", 0.0324, 0.8183, 0.8342], ["O", 0.2382, 0.639, 0.5059], ["Al", 0.8512, 0.5691, 0.5207], ["Al", 0.3417, 0.5399, 0.4375], ["Al", 0.0559, 0.0203, 0.077], ["O", 0.1654, 0.404, 0.0089], ["Al", 0.8019, 0.5775, 0.2876], ["Al", 0.3114, 0.1766, 0.811], ["Al", 0.7684, 0.4334, 0.0558], ["O", 0.5151, 0.3646, 0.3557], ["Al", 0.0817, 0.8034, 0.9968], ["Al", 0.3041, 0.9949, 0.0212], ["Al", 0.8952, 0.4224, 0.8334], ["O", 0.735, 0.4368, 0.806], ["O", 0.7871, 0.2837, 0.0042], ["O", 0.3502, 0.2379, 0.6722], ["O", 0.8165, 0.039, 0.8721], ["O", 0.2369, 0.8836, 0.3781], ["Al", 0.2218, 0.1328, 0.2588], ["O", 0.5145, 0.5321, 0.1868], ["Si", 0.3991, 0.742, 0.0208], ["O", 0.62, 0.025, 0.5513], ["O", 0.3667, 0.0463, 0.8753], ["Al", 0.4802, 0.3343, 0.9716], ["Si", 0.6055, 0.4713, 0.7626], ["O", 0.6082, 0.3736, 0.0622], ["O", 0.7108, 0.5409, 0.4436], ["O", 0.5607, 0.194, 0.9464], ["Al", 0.4932, 0.7262, 0.7592], ["Al", 0.7595, 0.8056, 0.6813], ["Al", 0.4963, 0.0746, 0.2173], ["Al", 0.024, 0.6632, 0.2724], ["O", 0.491, 0.5727, 0.4475], ["Al", 0.0402, 0.2275, 0.7461], ["O", 0.0234, 0.0667, 0.722], ["O", 0.3879, 0.6542, 0.6838], ["O", 0.0013, 0.1464, 0.0241], ["O", 0.1851, 0.2812, 0.2218], ["O", 0.9593, 0.8906, 0.0498], ["O", 0.348, 0.6981, 0.2801], ["O", 0.7579, 0.0909, 0.1024], ["O", 0.6104, 0.9414, 0.934], ["O", 0.9451, 0.2598, 0.427], ["Al", 0.866, 0.8215, 0.1513], ["O", 0.7392, 0.8433, 0.0726], ["Al", 0.5901, 0.425, 0.4725], ["Al", 0.3675, 0.5728, 0.1938], ["Al", 0.0238, 0.6627, 0.8159], ["O", 0.168, 0.217, 0.8253], ["O", 0.397, 0.3495, 0.1123], ["O", 0.3659, 0.0564, 0.2936], ["O", 0.7639, 0.7823, 0.8389], ["Al", 0.6203, 0.6275, 0.1337], ["O", 0.6793, 0.6798, 0.2685], ["O", 0.0457, 0.78, 0.3821], ["O", 0.2433, 0.1469, 0.442], ["O", 0.8901, 0.5861, 0.8156], ["O", 0.7756, 0.1126, 0.3779], ["O", 0.894, 0.6781, 0.1872], ["Al", 0.2588, 0.2877, 0.0735], ["O", 0.4985, 0.4077, 0.8328], ["O", 0.9157, 0.4553, 0.9939], ["O", 0.1134, 0.4087, 0.4286], ["Al", 0.2549, 0.8065, 0.2348], ["Al", 0.3187, 0.0049, 0.4374], ["O", 0.1612, 0.9428, 0.9902], ["O", 0.4242, 0.7788, 0.8882], ["Al", 0.1675, 0.7791, 0.4861], ["O", 0.0414, 0.3899, 0.7981], ["O", 0.1308, 0.8657, 0.6021], ["O", 0.3279, 0.4095, 0.5357], ["O", 0.0756, 0.5242, 0.2017], ["O", 0.3369, 0.286, 0.9199], ["Al", 0.2486, 0.5978, 0.6669], ["Al", 0.7625, 0.9076, 0.9297], ["O", 0.1078, 0.6278, 0.7007], ["Al", 0.6643, 0.2161, 0.0695], ["Al", 0.5256, 0.3695, 0.2071], ["Al", 0.5114, 0.0536, 0.9303], ["Al", 0.7508, 0.6288, 0.8683], ["O", 0.339, 0.6186, 0.0479], ["O", 0.5452, 0.4488, 0.6345], ["O", 0.7097, 0.5847, 0.0117], ["Al", 0.5931, 0.8968, 0.0921], ["Al", 0.6045, 0.6656, 0.4077], ["O", 0.658, 0.2964, 0.5242], ["O", 0.2737, 0.4594, 0.7529], ["Al", 0.8708, 0.1663, 0.9547], ["O", 0.6108, 0.9675, 0.236], ["O", 0.7661, 0.4583, 0.2053], ["O", 0.8744, 0.9258, 0.2654], ["O", 0.0955, 0.2765, 0.6011], ["O", 0.5704, 0.2045, 0.1967], ["Al", 0.7564, 0.0305, 0.2448], ["Al", 0.867, 0.0731, 0.726], ["O", 0.9214, 0.4421, 0.576], ["O", 0.4118, 0.942, 0.5388], ["O", 0.2611, 0.1269, 0.0959], ["Al", 0.6855, 0.1542, 0.5129], ["O", 0.8913, 0.2304, 0.801], ["O", 0.1174, 0.7659, 0.171], ["Al", 0.0296, 0.9095, 0.704], ["Al", 0.1561, 0.4186, 0.2843], ["Si", 0.8986, 0.1305, 0.4577], ["O", 0.2939, 0.484, 0.298], ["O", 0.0748, 0.646, 0.9673], ["O", 0.8648, 0.919, 0.6743], ["O", 0.5886, 0.8338, 0.6784], ["O", 0.1038, 0.0227, 0.2319], ["O", 0.5931, 0.8089, 0.4565]]}, "structure_after_r2scan": {"lattice_angstrom": [[11.752, 0.031, -0.037], [0.031, 11.07, 0.07], [-0.037, 0.07, 11.228]], "sites_fractional": [["O", 0.4645, 0.0013, 0.0759], ["O", 0.8252, 0.1412, 0.5859], ["O", 0.9231, 0.5863, 0.3854], ["O", 0.6031, 0.6192, 0.7832], ["Al", 0.2412, 0.2826, 0.537], ["Si", 0.0139, 0.3547, 0.5162], ["Al", 0.0095, 0.9368, 0.3338], ["Al", 0.0512, 0.4998, 0.0501], ["O", 0.3294, 0.836, 0.0955], ["O", 0.5355, 0.7439, 0.0843], ["Al", 0.1881, 0.3805, 0.8582], ["Al", 0.395, 0.4005, 0.6808], ["Si", 0.548, 0.9117, 0.5477], ["O", 0.8005, 0.6842, 0.6042], ["O", 0.9809, 0.0314, 0.4491], ["O", 0.0298, 0.8152, 0.8366], ["O", 0.2363, 0.6469, 0.5009], ["Al", 0.8475, 0.565, 0.5217], ["Al", 0.3469, 0.5623, 0.4256], ["Al", 0.0613, 0.0206, 0.0772], ["O", 0.1679, 0.4019, 0.0143], ["Al", 0.8027, 0.5843, 0.2889], ["Al", 0.3095, 0.1776, 0.8112], ["Al", 0.7721, 0.4364, 0.0523], ["O", 0.5201, 0.348, 0.3642], ["Al", 0.0844, 0.7963, 0.0011], ["Al", 0.3048, 0.9872, 0.0225], ["Al", 0.8987, 0.4139, 0.8342], ["O", 0.7312, 0.4464, 0.7995], ["O", 0.775, 0.2886, 0.9923], ["O", 0.3432, 0.2417, 0.6704], ["O", 0.8109, 0.0425, 0.8721], ["O", 0.2459, 0.8763, 0.3783], ["Al", 0.2237, 0.1277, 0.2642], ["O", 0.5213, 0.529, 0.2], ["Si", 0.4072, 0.7357, 0.0195], ["O", 0.6142, 0.0387, 0.5436], ["O", 0.3633, 0.0423, 0.8752], ["Al", 0.4754, 0.3391, 0.9734], ["Si", 0.6002, 0.4715, 0.7596], ["O", 0.6013, 0.3753, 0.0632], ["O", 0.7118, 0.5469, 0.4382], ["O", 0.5527, 0.1937, 0.9436], ["Al", 0.4905, 0.7293, 0.7535], ["Al", 0.7583, 0.8095, 0.6755], ["Al", 0.4955, 0.0663, 0.2184], ["Al", 0.0244, 0.6615, 0.2733], ["O", 0.4974, 0.5753, 0.4446], ["Al", 0.0428, 0.2274, 0.7586], ["O", 0.0169, 0.068, 0.7325], ["O", 0.3859, 0.6563, 0.679], ["O", 0.9952, 0.1463, 0.0259], ["O", 0.1868, 0.2773, 0.2223], ["O", 0.9706, 0.8876, 0.0593], ["O", 0.352, 0.6774, 0.2833], ["O", 0.7598, 0.1007, 0.1008], ["O", 0.6073, 0.9415, 0.9296], ["O", 0.9436, 0.2671, 0.4267], ["Al", 0.8652, 0.8244, 0.1471], ["O", 0.7432, 0.8485, 0.0661], ["Al", 0.5894, 0.4302, 0.4727], ["Al", 0.3737, 0.5465, 0.1865], ["Al", 0.0252, 0.6558, 0.8143], ["O", 0.1705, 0.2147, 0.8335], ["O", 0.3944, 0.3625, 0.1189], ["O", 0.3702, 0.0542, 0.2973], ["O", 0.761, 0.7789, 0.8316], ["Al", 0.6282, 0.6138, 0.1337], ["O", 0.684, 0.6896, 0.262], ["O", 0.0441, 0.7856, 0.38], ["O", 0.242, 0.1473, 0.4408], ["O", 0.8935, 0.5809, 0.8141], ["O", 0.773, 0.1226, 0.3748], ["O", 0.8974, 0.6786, 0.1868], ["Al", 0.2627, 0.2866, 0.0774], ["O", 0.4955, 0.4127, 0.834], ["O", 0.9177, 0.4467, 0.0004], ["O", 0.1237, 0.395, 0.438], ["Al", 0.26, 0.7907, 0.2377], ["Al", 0.3203, 0.003, 0.4408], ["O", 0.1645, 0.9378, 0.9942], ["O", 0.4261, 0.7816, 0.8858], ["Al", 0.1617, 0.7862, 0.4861], ["O", 0.0461, 0.3935, 0.8065], ["O", 0.1259, 0.8765, 0.6012], ["O", 0.325, 0.4251, 0.5366], ["O", 0.071, 0.5151, 0.2093], ["O", 0.3376, 0.2861, 0.9254], ["Al", 0.2494, 0.5986, 0.6616], ["Al", 0.7519, 0.9063, 0.9186], ["O", 0.1134, 0.6311, 0.6995], ["Al", 0.6566, 0.2191, 0.0619], ["Al", 0.5285, 0.3627, 0.2133], ["Al", 0.504, 0.0499, 0.9281], ["Al", 0.7505, 0.6187, 0.8525], ["O", 0.3529, 0.6061, 0.0417], ["O", 0.5394, 0.4431, 0.6325], ["O", 0.7122, 0.5836, 0.0031], ["Al", 0.5971, 0.8905, 0.0894], ["Al", 0.6065, 0.6715, 0.3998], ["O", 0.6802, 0.3161, 0.5274], ["O", 0.2741, 0.4623, 0.7575], ["Al", 0.8618, 0.1626, 0.9685], ["O", 0.6154, 0.9654, 0.232], ["O", 0.7549, 0.4693, 0.201], ["O", 0.8688, 0.9296, 0.264], ["O", 0.0936, 0.2713, 0.6091], ["O", 0.5673, 0.1991, 0.1922], ["Al", 0.7531, 0.0346, 0.2437], ["Al", 0.8666, 0.0793, 0.728], ["O", 0.9285, 0.4442, 0.5821], ["O", 0.4141, 0.9447, 0.5449], ["O", 0.2645, 0.1216, 0.0994], ["Al", 0.6863, 0.168, 0.5098], ["O", 0.894, 0.2407, 0.8044], ["O", 0.1275, 0.7504, 0.173], ["Al", 0.0251, 0.9098, 0.7059], ["Al", 0.1602, 0.4143, 0.2898], ["Si", 0.8919, 0.1368, 0.4573], ["O", 0.2954, 0.4728, 0.3012], ["O", 0.0747, 0.6369, 0.9682], ["O", 0.8644, 0.9214, 0.6736], ["O", 0.5899, 0.8395, 0.675], ["O", 0.1024, 0.0229, 0.2354], ["O", 0.5906, 0.8178, 0.4496]]}, "run_times": ["r²SCAN and HSE06 on the channel's crystal in our DFT code (8 atoms): 26 s on 16 vCPUs (Intel Xeon).", "melt and quench of the insulator on the channel with PET-MAD, 10 runs (239 atoms): 725 to 1,711 s each on 16 vCPUs (AMD EPYC, Intel Xeon).", "r²SCAN relaxation of the stack in our DFT code, 10 runs (239 atoms): 59 to 265 s each on 16 vCPUs (AMD EPYC, Intel Xeon).", "melt, quench and vibrations of the glass with PET-MAD, on its energy's gradient, 6 runs (125 atoms): 4,463 to 4,611 s each on 4 vCPUs (AMD EPYC).", "r²SCAN relaxation of the glass in our DFT code, 6 runs (125 atoms): 143 to 1,448 s each on 16 vCPUs (AMD EPYC, Intel Xeon).", "levels of the glass in our DFT code, once with HSE06 and twice with dielectric-dependent PBE0, 6 runs (125 atoms): 157 to 767 s each on 16 vCPUs (AMD EPYC, Intel Xeon)."]}